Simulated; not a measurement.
{"formula": "SrGa2Te4", "space_group": "Cccm", "property": "surface energy and band edges", "of": {"face": "(0 1 0)", "termination": "half a plane of Sr, with Te at 0.89 Å beneath it as cut"}, "method": {"name": "r²SCAN+rVV10 on a slab, with HSE06 for the band edges that are marked so", "program": "dft", "known_error": "In our tests on ten faces, ionisation energies were on average 0.4 eV off in HSE06 and 0.8 in r²SCAN, and up to 1.1 and 1.7 too low (MgO), and seven faces' affinities 0.3 and 0.4 eV off on average, and up to 0.9 and 1.2; the surface energy is untested."}, "notes": ["The cut leaves half of one plane on each side, and a face that ends in a whole plane can have very different values.", "The cut breaks 10.2 Sr–Te (3.45 to 3.48 Å) bonds per nm², for the two new faces together.", "The slab is bare and stoichiometric. A learned potential (PET-OMat) chose its cut and starting positions, from which r²SCAN+rVV10 relaxed it, with its middle held. A reconstruction may have been missed.", "The remaining notes are on the crystal's structure and ground state.", "Without spin–orbit coupling, a narrow gap in r²SCAN+rVV10 of a compound of Sb, Te, Hg or Tl can be too wide as well as too narrow.", "With spin–orbit coupling a gap in r²SCAN+rVV10 is usually too narrow, so it needn't be nearer the real one than the gap without."], "caution": "The crystal's structure or ground state is in some doubt; see the notes after the results.", "structure": {"cell": {"a": 6.727, "b": 11.659, "c": 11.711}, "sites": [["Sr", "4a", 0, 0, 0.25], ["Ga", "8l", 0.0012, 0.2582, 0], ["Te", "8k", 0.25, 0.25, 0.1739], ["Te", "8l", 0.2377, 0.9236, 0]], "relaxed_in": "r²SCAN+rVV10", "starting_structure": "a measured one from the Crystallography Open Database", "slab": {"atoms": 84, "thickness_A": 17.5, "surface_cell": {"a": 11.71, "b": 13.45, "gamma": 90.0}}}, "values": {"surface_energy_J_per_m2": 0.46, "ionisation_energy_eV": 4.09, "electron_affinity_eV": 3.42, "ionisation_energy_hse06_eV": 4.26, "electron_affinity_hse06_eV": 3.2, "gap_at_face_eV": 0.67, "tensile_surface_stress_averaged_over_directions_N_per_m": -0.2, "outer_atoms_move_out_from_slab_middle_A": {"Sr": -0.64}}, "ground_state": {"method": "r²SCAN+rVV10", "program": "dft", "energy_above_hull_meV_per_atom": 0, "magnetic_order": "none"}, "notes_on_the_results": {"notes": ["The values leave out spin–orbit coupling, which takes the crystal's gap from 0.67 to 0.50 eV, and can move both band edges.", "The remaining notes are on the crystal's structure and ground state.", "Learned potentials relaxed some other structures of this formula and put them higher, and DFT didn't calculate them, so one may still be lower."]}, "run_times": {"this_property": ["The learned potential PET-OMat, first guess at the structure, which DFT may not use (14 atoms): 7 s on 4 vCPUs (Intel Xeon).", "The learned potential PET-OMat, screening and relaxations of candidate slabs, 3 runs (at most 128 atoms): from 34 s (1 face) to 6.4 min (12 faces) on 16 vCPUs (AMD EPYC), summing to 8.0 min.", "r²SCAN+rVV10 relaxation in a fixed cell, 6 runs (cell with vacuum): from 30 s (28 atoms, 8 k-points, 6 steps) to 4.0 min (70 atoms, 8 k-points, 4 steps) on 16 vCPUs, summing to 11 min.", "r²SCAN+rVV10 single point, 12 runs: from 14 s (28 atoms, 6 k-points, cell with vacuum) to 1.7 min (84 atoms, 9 k-points, cell with vacuum) on 16 vCPUs (AMD EPYC), summing to 9.8 min.", "r²SCAN+rVV10 single point (14 atoms, 90 k-points): 47 s on 4 vCPUs (AMD EPYC).", "r²SCAN+rVV10 single point with band energies, 3 runs (cell with vacuum): from 2.0 min (56 atoms, 15 k-points, bands at 17 k-points) to 3.6 min (84 atoms, 9 k-points, bands at 12 k-points) on 16 vCPUs (AMD EPYC), summing to 9.0 min.", "r²SCAN+rVV10 single point with band energies, 2 runs (14 atoms, bands at 1 k-point): 16 s (32 k-points) and 22 s (75 k-points) on 4 vCPUs (AMD EPYC).", "HSE06 single point with band energies (14 atoms, 32 k-points, bands at 1 k-point): 19 s on 32 vCPUs (AMD EPYC).", "HSE06 single point, 2 runs (cell with vacuum): 14 min (42 atoms, 3 k-points) and 1.8 h (56 atoms, 4 k-points) on 32 vCPUs.", "HSE06 single point (28 atoms, 6 k-points, cell with vacuum): 21 min on 16 vCPUs (AMD EPYC).", "Together these used 82 vCPU-hours.", "These runs were for 3 cuts of its faces together."]}}